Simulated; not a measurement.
{"material": "amorphous SiO₂/largely crystalline HfO₂ with an oxide layer of 75% Sn and 25% Sc", "family": "dipole layers between amorphous silica and largely crystalline hafnia", "design": {"dopant": "Sc", "codopant": "Sn", "share": 75}, "added_cations_1e14_per_cm2": {"Sc": 1.81, "Sn": 5.44}, "method": "Learned potentials made this structure. NEP89 quenched the two films, and PET-MAD relaxed them, and then, with every mass set to 25 u, melted the middle of the stack at 5000 K, held it at 3200 K for 4.5 ps, cooled it to 1400 K in 9 ps and then to 100 K, and relaxed it. r²SCAN at 500 eV (PAW, Γ point, dipole correction) then relaxed it for up to 12 steps, towards 0.12 eV/Å. Atoms tagged 0 stayed where the potentials put them, and those tagged 2 moved as one body. The undoped stacks' and crystalline oxides' values were calculated beforehand in the DFT code, with the same PAW files. A threshold shift is the vacuum step of a blank, which is the same stack with a layer of HfO₂, less this stack's.", "check_against_measurements": "This method missed its check: for six elements, differences between mean shifts were 0.32 V off, where 0.25 was allowed and predicting no change gives 0.44. That supports a large change's direction, and not its size. The other quantities are unchecked. Measured with Sc alone, in other stacks: −0.05 V for a whole film of its oxide, with fixed charge taken out (Adachi et al., ECS Transactions 11(4), 157, 2007). No measured shift was compared for Sn.", "limits": "There is no silicon channel, gate metal or fixed charge, and the layer was put at the interface by hand. The potentials have no explicit long-range electrostatics. PET-MAD's energies favour large dipoles more than r²SCAN's do, so it probably exaggerates differences between layers. The slab's free faces can set its gap. The melt's height is fixed by an assumed volume for each oxide, which the added thickness mostly repeats.", "note": "This is one small glass. Its step scatters from glass to glass by 0.6 to 1.2 V, depending on the layer, so only the mean of many is a prediction. A state's shares are as the DFT code divides it among the atoms, and another division would give other shares.", "zero_of_the_shifts": "The blank only adds HfO₂ to HfO₂, which should shift nothing, yet its vacuum step lies 0.26 ± 0.05 V from that of the stack with no layer, for an unknown cause. So the zero of these shifts is unsure by about that much, and those from the blank were mostly more negative than the measured ones. This layer's mean shift is negative from the blank and positive from the stack with no layer, so the calculation doesn't show which way it moves a threshold.", "threshold_shift_of_all_cells_V": {"mean": -0.063, "standard_error": 0.071, "cells": 120, "mean_from_the_stack_with_no_layer": 0.221}, "r2SCAN": {"vacuum_step_hafnia_less_silica_eV": -1.238, "slab_gap_eV": 2.553, "highest_filled_state_shares": {"Si": 0.0, "O": 0.94, "Hf": 0.06, "Sn": 0.0, "Sc": 0.0}, "lowest_empty_state_shares": {"Si": 0.03, "O": 0.57, "Hf": 0.03, "Sn": 0.37, "Sc": 0.0}, "threshold_shift_V": -0.694, "largest_force_left_eV_per_angstrom": 3.92, "dopants": {"Sc": {"effective_coordination_number": 4.58, "oxygen_bond_angstrom": 2.035, "share_of_its_oxygens_on_Si": 0.5, "share_of_its_oxygens_on_Hf": 0.5}, "Sn": {"effective_coordination_number": 4.21, "oxygen_bond_angstrom": 2.026, "share_of_its_oxygens_on_Si": 0.55, "share_of_its_oxygens_on_Hf": 0.36}}, "Si_O_Si_bridges": 38, "oxygens_on_one_Si": 20, "O_O_bonds": 1}, "structure_from_the_learned_potentials": {"cell_angstrom": [10.5, 10.5, 29.0], "elements": "Si O O O O Si Si O O O Si O Si O O Si Si O Si Si O O O O O O O Si O O Si O O O O O O O Si O Si Si O O Si O Si O O O O Si O O O O Si O O O Si O O Si O O Si O O Si Si Si O Hf Hf O O O O O O O O Hf O Hf O O O O O Hf O Hf O Hf O O O O O Hf Hf O O Hf Hf O O O O O Hf Hf O O O O Hf Hf O O O O Hf Hf O O O O Hf Hf O O Hf Hf O Hf Hf O O O Hf O Sn O Sn O Sc Sn O O O O Sn O Sc O O O O Sn O O O Sn O", "tags": "00000101101101110010101010110010110000110110010101101101111000011010010022122212111111222121212112212111221211122211112212211211122222211221221111111111111111111111111", "positions_angstrom": [[2.89, 8.423, 5.787], [7.888, 6.806, 6.136], [8.286, 2.009, 7.114], [9.665, 8.575, 5.639], [4.387, 8.602, 5.212], [7.026, 9.239, 16.066], [6.776, 9.222, 8.669], [3.213, 1.877, 10.062], [9.829, 2.412, 12.729], [8.072, 8.752, 7.805], [2.794, 2.32, 15.092], [9.829, 4.527, 10.717], [1.938, 3.24, 6.854], [7.505, 10.348, 9.546], [8.275, 4.544, 12.811], [8.907, 5.656, 9.963], [1.843, 8.073, 8.328], [3.144, 2.26, 6.375], [6.059, 4.615, 9.675], [1.388, 6.0, 6.329], [5.744, 1.142, 10.701], [4.971, 0.527, 5.622], [2.172, 9.88, 12.149], [1.742, 9.541, 5.43], [7.402, 5.181, 10.321], [8.966, 5.626, 8.324], [9.237, 7.153, 10.445], [7.642, 4.241, 14.308], [0.643, 9.047, 7.787], [0.4, 2.81, 6.55], [10.002, 1.365, 10.19], [2.182, 4.626, 6.091], [5.101, 5.952, 9.89], [8.674, 4.983, 15.326], [7.006, 9.18, 5.377], [5.868, 2.868, 6.066], [1.496, 6.551, 7.861], [10.315, 5.756, 6.032], [2.439, 8.48, 11.41], [6.178, 8.244, 9.803], [8.16, 8.385, 6.211], [7.331, 0.798, 10.858], [5.56, 9.854, 15.871], [10.125, 0.452, 6.16], [8.85, 5.644, 6.7], [0.822, 2.287, 10.682], [0.329, 9.528, 6.249], [1.964, 8.434, 9.853], [4.987, 1.571, 8.126], [8.48, 1.929, 10.428], [6.213, 4.972, 14.417], [9.874, 1.693, 7.131], [10.261, 0.05, 11.095], [7.667, 0.239, 12.321], [2.157, 7.042, 5.352], [5.076, 3.502, 10.271], [5.364, 7.292, 10.826], [2.43, 4.387, 10.917], [8.73, 5.968, 19.991], [5.635, 9.435, 7.542], [4.702, 1.822, 6.533], [6.578, 3.609, 8.428], [3.113, 8.473, 7.404], [9.702, 4.001, 12.301], [9.225, 2.523, 16.43], [1.97, 3.516, 8.439], [2.116, 3.092, 10.018], [10.328, 1.296, 8.616], [8.047, 4.34, 6.236], [4.794, 1.996, 9.723], [7.188, 3.207, 6.958], [5.518, 9.542, 5.929], [3.484, 2.017, 21.96], [10.483, 0.546, 23.354], [3.335, 4.812, 19.65], [6.979, 2.016, 21.965], [5.228, 4.504, 23.73], [5.234, 6.945, 23.781], [5.33, 8.543, 20.007], [5.235, 9.753, 23.726], [2.089, 2.424, 13.601], [3.619, 0.826, 17.949], [8.652, 8.584, 20.077], [3.44, 9.883, 19.636], [7.161, 7.942, 15.067], [0.011, 4.89, 19.67], [10.48, 4.544, 21.773], [10.478, 7.268, 21.968], [10.488, 9.795, 21.769], [0.221, 3.494, 18.2], [1.736, 9.75, 23.724], [5.14, 7.202, 18.267], [3.48, 4.545, 21.775], [5.254, 2.139, 18.59], [10.481, 2.019, 21.967], [6.972, 4.814, 19.654], [1.684, 5.892, 19.762], [3.481, 7.265, 21.971], [8.729, 4.504, 23.729], [8.728, 3.388, 20.034], [6.985, 7.263, 21.962], [1.794, 2.124, 18.362], [8.716, 7.308, 18.409], [9.928, 5.834, 17.786], [1.735, 1.692, 23.777], [3.484, 0.546, 23.352], [1.006, 0.991, 12.73], [8.727, 6.948, 23.788], [1.338, 5.212, 15.662], [0.362, 4.805, 13.098], [8.749, 0.588, 19.813], [3.487, 9.79, 21.77], [6.982, 5.798, 23.357], [8.73, 3.134, 22.256], [6.894, 3.432, 18.184], [6.928, 0.958, 18.107], [10.435, 0.31, 14.196], [0.008, 0.874, 18.045], [6.98, 0.548, 23.356], [8.731, 8.384, 22.253], [4.656, 6.975, 15.881], [1.729, 4.5, 23.729], [8.735, 9.757, 23.721], [5.289, 3.369, 20.185], [8.642, 2.126, 18.33], [1.73, 8.381, 22.253], [1.801, 0.643, 19.749], [3.511, 3.289, 18.304], [1.758, 9.564, 16.151], [5.229, 1.697, 23.783], [5.23, 3.136, 22.255], [5.234, 8.382, 22.254], [1.725, 6.942, 23.783], [6.982, 9.794, 21.772], [10.476, 5.796, 23.359], [6.991, 10.02, 19.592], [5.13, 5.889, 19.843], [1.732, 3.134, 22.253], [3.478, 5.796, 23.36], [6.957, 6.261, 18.125], [8.729, 1.696, 23.782], [6.982, 4.541, 21.774], [0.023, 9.915, 19.567], [5.214, 0.615, 19.946], [3.642, 10.038, 16.323], [1.73, 3.351, 20.16], [2.093, 5.436, 12.559], [1.662, 2.161, 16.274], [8.463, 1.108, 14.032], [9.501, 8.462, 11.975], [10.033, 8.835, 17.88], [3.647, 5.852, 17.83], [3.771, 3.567, 15.451], [3.836, 8.767, 17.95], [10.214, 4.323, 16.35], [1.739, 8.718, 20.141], [10.496, 10.29, 16.29], [1.535, 7.307, 12.112], [8.285, 10.21, 15.696], [3.668, 0.97, 14.974], [3.979, 7.989, 11.3], [5.749, 6.826, 14.198], [7.414, 2.654, 14.386], [7.091, 8.751, 17.716], [3.528, 5.928, 13.8], [3.281, 5.43, 15.862], [6.131, 7.095, 12.253]]}, "structure_after_r2SCAN": {"cell_angstrom": [10.5, 10.5, 29.0], "elements": "Si O O O O Si Si O O O Si O Si O O Si Si O Si Si O O O O O O O Si O O Si O O O O O O O Si O Si Si O O Si O Si O O O O Si O O O O Si O O O Si O O Si O O Si O O Si Si Si O Hf Hf O O O O O O O O Hf O Hf O O O O O Hf O Hf O Hf O O O O O Hf Hf O O Hf Hf O O O O O Hf Hf O O O O Hf Hf O O O O Hf Hf O O O O Hf Hf O O Hf Hf O Hf Hf O O O Hf O Sn O Sn O Sc Sn O O O O Sn O Sc O O O O Sn O O O Sn O", "tags": "00000101101101110010101010110010110000110110010101101101111000011010010022122212111111222121212112212111221211122211112212211211122222211221221111111111111111111111111", "positions_angstrom": [[2.89, 8.423, 5.787], [7.888, 6.806, 6.136], [8.286, 2.009, 7.114], [9.665, 8.575, 5.639], [4.387, 8.602, 5.212], [7.011, 9.121, 15.634], [6.776, 9.222, 8.669], [3.203, 1.881, 10.092], [9.86, 2.21, 12.626], [8.072, 8.752, 7.805], [2.816, 2.279, 14.649], [9.743, 4.351, 10.653], [1.938, 3.24, 6.854], [7.495, 10.372, 9.507], [8.157, 4.078, 12.779], [8.885, 5.546, 9.94], [1.843, 8.073, 8.328], [3.144, 2.26, 6.375], [6.051, 4.6, 9.612], [1.388, 6.0, 6.329], [5.759, 1.208, 10.694], [4.971, 0.527, 5.622], [2.305, 9.715, 12.093], [1.742, 9.541, 5.43], [7.377, 5.121, 10.334], [8.966, 5.626, 8.324], [9.283, 7.001, 10.496], [7.825, 4.228, 14.387], [0.643, 9.047, 7.787], [0.4, 2.81, 6.55], [10.03, 1.344, 10.185], [2.182, 4.626, 6.091], [5.123, 5.96, 9.617], [8.885, 5.096, 15.25], [7.006, 9.18, 5.377], [5.868, 2.868, 6.066], [1.496, 6.551, 7.861], [10.315, 5.756, 6.032], [2.496, 8.26, 11.418], [6.167, 8.267, 9.781], [8.16, 8.385, 6.211], [7.324, 0.807, 10.803], [5.56, 9.79, 15.373], [10.125, 0.452, 6.16], [8.85, 5.644, 6.7], [0.864, 2.239, 10.667], [0.329, 9.528, 6.249], [1.953, 8.315, 9.882], [4.987, 1.571, 8.126], [8.498, 1.908, 10.413], [6.396, 4.917, 14.396], [9.874, 1.693, 7.131], [10.343, 0.024, 11.086], [7.648, 0.254, 12.27], [2.157, 7.042, 5.352], [5.015, 3.543, 10.224], [5.384, 7.196, 10.67], [2.336, 4.438, 10.902], [8.793, 5.634, 19.445], [5.635, 9.435, 7.542], [4.702, 1.822, 6.533], [6.578, 3.609, 8.428], [3.113, 8.473, 7.404], [9.661, 3.77, 12.183], [8.927, 2.681, 15.94], [1.97, 3.516, 8.439], [2.115, 3.124, 10.016], [10.328, 1.296, 8.616], [8.047, 4.34, 6.236], [4.774, 2.017, 9.707], [7.188, 3.207, 6.958], [5.518, 9.542, 5.929], [3.497, 1.69, 21.456], [10.496, 0.219, 22.85], [3.443, 4.546, 19.198], [6.993, 1.689, 21.461], [5.242, 4.177, 23.226], [5.248, 6.618, 23.277], [5.387, 8.276, 19.53], [5.249, 9.426, 23.222], [2.144, 2.619, 13.173], [3.525, 0.62, 17.385], [8.664, 8.286, 19.554], [3.408, 9.635, 19.15], [7.221, 7.892, 14.574], [0.109, 4.627, 19.222], [10.494, 4.217, 21.269], [10.491, 6.94, 21.464], [10.502, 9.468, 21.265], [0.061, 3.236, 17.672], [1.749, 9.423, 23.22], [5.249, 7.009, 17.854], [3.494, 4.218, 21.271], [5.236, 1.874, 18.066], [10.495, 1.692, 21.463], [6.991, 4.541, 19.177], [1.794, 5.598, 19.364], [3.495, 6.938, 21.467], [8.743, 4.177, 23.225], [8.707, 3.055, 19.536], [6.999, 6.936, 21.458], [1.76, 1.911, 17.899], [8.797, 6.992, 17.921], [10.336, 5.747, 17.386], [1.749, 1.365, 23.273], [3.498, 0.219, 22.848], [1.241, 0.836, 12.517], [8.741, 6.621, 23.284], [1.792, 5.167, 15.006], [0.182, 4.661, 13.04], [8.776, 0.328, 19.301], [3.501, 9.463, 21.266], [6.995, 5.47, 22.853], [8.743, 2.807, 21.752], [6.87, 3.165, 17.678], [6.939, 0.698, 17.648], [10.568, 0.151, 13.952], [0.011, 0.644, 17.412], [6.994, 0.221, 22.852], [8.744, 8.057, 21.749], [4.797, 6.911, 15.524], [1.742, 4.173, 23.225], [8.749, 9.43, 23.217], [5.287, 3.085, 19.663], [8.636, 1.853, 17.895], [1.744, 8.054, 21.749], [1.756, 0.381, 19.221], [3.495, 3.047, 17.821], [1.786, 9.158, 15.688], [5.243, 1.37, 23.279], [5.244, 2.809, 21.751], [5.248, 8.055, 21.75], [1.739, 6.615, 23.279], [6.996, 9.466, 21.268], [10.49, 5.469, 22.855], [6.986, 9.737, 19.135], [5.215, 5.638, 19.403], [1.746, 2.807, 21.749], [3.492, 5.468, 22.856], [7.028, 6.005, 17.631], [8.743, 1.37, 23.278], [6.996, 4.214, 21.27], [0.028, 9.652, 19.097], [5.171, 0.344, 19.402], [3.613, 9.781, 15.832], [1.678, 3.05, 19.61], [2.043, 5.218, 12.727], [1.603, 2.531, 15.776], [8.695, 0.942, 13.76], [9.697, 8.245, 11.983], [10.037, 8.562, 17.421], [3.801, 5.592, 17.383], [4.075, 3.229, 15.07], [3.937, 8.574, 17.481], [10.626, 4.376, 15.904], [1.735, 8.449, 19.608], [10.504, 9.781, 15.878], [1.601, 7.144, 12.196], [8.286, 10.116, 15.33], [3.19, 0.673, 14.426], [4.033, 7.801, 11.308], [5.793, 6.707, 13.827], [8.017, 2.61, 14.945], [7.074, 8.538, 17.226], [3.907, 5.615, 13.389], [3.778, 5.152, 15.43], [6.326, 6.913, 11.968]]}, "run_times": ["melt and quench of 2 cells with the learned potential PET-MAD, 64 runs (167 atoms): 2,119 to 5,516 s each on 4 vCPUs (AMD EPYC, Intel Xeon).", "r²SCAN relaxation, 127 runs (167 atoms): 116 to 1,240 s each on 16 vCPUs (AMD EPYC, Intel Xeon).", "HSE06 single point, 4 runs (167 atoms): 439 to 842 s each on 16 vCPUs (AMD EPYC, Intel Xeon)."]}